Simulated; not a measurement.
{"formula": "Ba3Te2Se", "space_group": "P-3m1", "property": "lattice thermal conductivity", "of": {"temperature_K": 600}, "method": {"name": "the phonons' Boltzmann equation with three-phonon, four-phonon and isotope scattering, and wave-like tunnelling between branches, on forces from r²SCAN+rVV10", "program": "The DFT code, phono3py 4.13 and FourPhonon 1.3, with our own scripts for the force constants", "known_error": "In our test of r²SCAN near 300 K on 44 crystals that are bonded in three dimensions, it lay typically 13% above single crystals' measured values and 50% above polycrystals', and one in ten was off by a factor of 2."}, "notes": ["Te and Se are ordered here on sites with like surroundings, over which a real sample may mix them at random. The conductivity is the ordered model's. Scattering by disorder is left out, so the disordered alloy's may be several times lower, above all where it mixes unlike masses.", "The conductivity is a mean over directions, for the perfect lattice as it is at 0 K, whether or not that survives to this temperature.", "The force constants were fitted to the forces in 124 randomly displaced supercells, with Born charges found by perturbation theory with r²SCAN.", "The strongest bonds set the cubic forces' share, which says little of a loosely held atom.", "The carriers' medians are weighted by the heat that each mode carries, and that of the free path needn't be the product of the other two. These medians follow whichever modes still carry the heat, so more scattering can raise them.", "Branches are counted from the lowest at each wavevector.", "The phonons' mesh has 2,023 wavevectors, and a listed mode's share of the heat is that of all its equivalent wavevectors together. The modes nearest Γ also stand for the longer waves that the mesh misses, so their shares, and those of the lowest frequencies, depend on the mesh. The four-phonon rates are sampled at random, so the lifetime and share of a mode that is scattered mostly that way can be far off.", "Tunnelling between branches is in the conductivity, and is left out of the shares of the heat and of the medians.", "An element's sites are numbered in the order in which the structure lists them.", "Wavevectors q are in the reciprocal axes of the conventional cell.", "The values leave out spin–orbit coupling.", "The remaining notes are on the crystal's structure and ground state.", "The gap in r²SCAN+rVV10 is typically 20 to 30% too narrow, by our tests.", "With spin–orbit coupling a gap in r²SCAN+rVV10 is usually too narrow, so it needn't be nearer the real one than the gap without."], "values": {"conductivity_W_per_m_K": 2.3, "conductivity_by_axis_W_per_m_K": {"a": 2.2, "b": 2.2, "c": 2.5}, "isotopically_pure_conductivity_W_per_m_K": 2.3, "conductivity_in_100_nm_grains_W_per_m_K": 1.9, "conductivity_by_axis_within_one_100_nm_grain_W_per_m_K": {"a": 1.9, "b": 1.9, "c": 2.0}, "frequency_below_which_heat_is_carried_in_100_nm_grains_cm-1": {"50%": 51, "90%": 85}, "percent_of_heat_by_the_lowest_three_branches_in_100_nm_grains": 52, "lattice_thermal_diffusivity_mm2_per_s": 2.3, "isochoric_heat_capacity_MJ_per_m3_K": 1.01, "heat_carriers": {"median_free_path_nm": 13, "median_speed_km_per_s": 1.6, "median_lifetime_ps": 7.2, "percent_of_heat_capacity_that_carries_half_the_heat": 6.0}, "frequency_below_which_heat_is_carried_cm-1": {"50%": 47, "90%": 83}, "percent_of_heat_by_frequency_cm-1": {"0 to 10": 4, "10 to 20": 10, "20 to 30": 12, "30 to 40": 14, "40 to 50": 14, "50 to 60": 16, "60 to 70": 11, "70 to 80": 7, "80 to 90": 6, "90 to 100": 2, "over 100": 4}, "percent_of_heat_by_branch": {"1": 23, "2": 19, "3": 16, "4": 9, "5": 9, "6": 6, "7 to 18": 18}, "modes_that_carry_the_most_heat": [{"branch": 1, "at": "q = (1/17, 0, 1/7)", "equivalent_wavevectors": 6, "frequency_cm-1": 10, "speed_km_per_s": 1.6, "lifetime_ps": 180, "percent_of_heat": 1.7}, {"branch": 2, "at": "q = (1/17, 0, 1/7)", "equivalent_wavevectors": 6, "frequency_cm-1": 10, "speed_km_per_s": 1.6, "lifetime_ps": 160, "percent_of_heat": 1.5}, {"branch": 3, "at": "q = (0, 0, 1/7)", "equivalent_wavevectors": 2, "frequency_cm-1": 13, "speed_km_per_s": 3.2, "lifetime_ps": 98, "percent_of_heat": 1.4}, {"branch": 1, "at": "q = (1/17, 1/17, 0)", "equivalent_wavevectors": 6, "frequency_cm-1": 13, "speed_km_per_s": 1.6, "lifetime_ps": 150, "percent_of_heat": 1.2}, {"branch": 3, "at": "q = (1/17, 0, 0)", "equivalent_wavevectors": 6, "frequency_cm-1": 16, "speed_km_per_s": 3.8, "lifetime_ps": 16, "percent_of_heat": 1.0}, {"branch": 3, "at": "q = (0, 1/17, 1/7)", "equivalent_wavevectors": 6, "frequency_cm-1": 21, "speed_km_per_s": 3.3, "lifetime_ps": 22, "percent_of_heat": 0.9}, {"branch": 1, "at": "q = (2/17, 1/17, 1/7)", "equivalent_wavevectors": 12, "frequency_cm-1": 20, "speed_km_per_s": 1.5, "lifetime_ps": 66, "percent_of_heat": 0.8}, {"branch": 2, "at": "q = (1/17, 0, 0)", "equivalent_wavevectors": 6, "frequency_cm-1": 10, "speed_km_per_s": 2.6, "lifetime_ps": 26, "percent_of_heat": 0.8}], "heat_capacity_weighted_anharmonic_linewidth_percent_of_frequency": 2.7, "that_linewidth_without_four_phonon_scattering_percent": 1.2, "cubic_forces_at_classical_thermal_displacements_percent_of_harmonic": 29, "four_phonon_percent_of_heat_carrying_phonons_scattering": 23, "tunnelling_percent_of_conductivity": 6}, "structure": {"cell": {"a": 4.859, "c": 11.935}, "sites": [["Ba", "1a", 0, 0, 0], ["Ba", "2d", "1/3", "2/3", 0.3464], ["Te", "2d", "1/3", "2/3", 0.8269], ["Se", "1b", 0, 0, 0.5]], "relaxed_in": "r²SCAN+rVV10", "starting_structure": "a calculated one from the Open Quantum Materials Database"}, "ground_state": {"method": "r²SCAN+rVV10", "program": "dft", "energy_above_hull_meV_per_atom": 11, "magnetic_order": "none"}, "notes_on_the_results": {"notes": ["The conductivity would be 47% higher without four-phonon scattering, and 3% lower in the relaxation-time approximation. The rise without four-phonon scattering is more than those collisions' share suggests, partly since it rests on modes with little other scattering, which are sampled coarsely.", "Our own correction for the longest sound waves, which phono3py's mesh samples poorly, gives 4% of the conductivity.", "The grains' walls are taken to scatter every phonon. The conductivity in grains includes 0.15 W/(m K) of tunnelling, which was calculated again with the walls' scattering added to the modes' widths. The values by axis within one grain include tunnelling.", "Tunnelling isn't calculated again for the mean values without four-phonon scattering and with one isotope of each element, but is held at 0.15 W/(m K).", "By the fitted force constants, the lowest optical mode at Γ is 57 cm⁻¹, moving the atoms mostly perpendicular to c, with 64% of its kinetic energy on Ba (64% on Ba2) and 36% on Te; and the lowest mode of the waves that double the cell, at A, is 31 cm⁻¹, moving the atoms mostly perpendicular to c, with 54% of its kinetic energy on Ba (36% on Ba1 and 19% on Ba2) and 46% on Te. Under 40 cm⁻¹ the fit can be off by tens of cm⁻¹, and can hide a weak instability. A mode can be low because its atoms are heavy, so these shares needn't show which atom is held most loosely.", "A separate calculation of its harmonic spectrum, by frozen waves, found no imaginary mode at its own wavevectors."]}, "run_times": {"this_property": ["Drawing of randomly displaced supercells: 1 s on 4 vCPUs (Intel Xeon).", "r²SCAN+rVV10 single point, 112 runs: from 8 s (18 atoms, 18 k-points) to 16 s (30 atoms, 2×2×2 k-mesh) on 16 vCPUs, summing to 20 min.", "r²SCAN+rVV10 single point, 16 runs (18 atoms, 2×2×2 k-mesh): 14 to 19 s each on 4 vCPUs (AMD EPYC), summing to 4.2 min.", "r²SCAN DFPT permittivity and Born charges with their ground state (6 atoms, 72 k-points, further k-points of its own for the field's response): 33 s on 4 vCPUs (AMD EPYC).", "phono3py and FourPhonon, phonon Boltzmann transport with three-phonon scattering and randomly sampled four-phonon processes, after a fit of force constants to given forces (6 atoms, 2,023 three-phonon q-points): 3.5 min on 16 vCPUs (Intel Xeon).", "Together these used 6.6 vCPU-hours."]}}